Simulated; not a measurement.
{"formula": "LuCo3B2", "space_group": "P6/mmm", "property": "relaxed structure and ground state", "method": {"name": "rev-vdW-DF2", "program": "VASP 6.6.1", "in_general": "The crystal is relaxed with density functional theory in VASP, a plane-wave PAW code, using rev-vdW-DF2, a nonlocal van der Waals functional, with spin. DFT starts from a learned potential's guess (PET-MAD or PET-OMat) where that lies near the starting structure, and from the starting structure too where the guess goes far. A few collinear magnetic orders are tried wherever a moment survives, and the relaxation keeps the starting symmetry unless such an order lowers it. All this is at 0 K, for perfectly ordered crystals, without zero-point energy, spin–orbit coupling or a Hubbard U. VASP gives the energies, forces and stresses, and our own optimiser moves the atoms and the cell, with the stress corrected for the finite cutoff."}, "values": {"volume_Å3_per_atom": 10.49, "density_g_per_cm3": 9.85, "formation_energy_eV_per_atom": -0.549, "band_gap_eV": 0.0, "magnetic_order": "none"}, "structure": {"cell": {"a": 4.913, "c": 3.011}, "sites": [["Lu", "1a", 0, 0, 0], ["Co", "3g", 0.5, 0, 0.5], ["B", "2c", "1/3", "2/3", 0]], "relaxed_in": "rev-vdW-DF2", "starting_structure": "a measured one from the Crystallography Open Database", "before_relaxation": {"space_group": "P6/mmm", "cell": {"a": 4.959, "c": 3.035}, "sites": [["Lu", "1a", 0, 0, 0], ["Co", "3g", 0.5, 0, 0.5], ["B", "2c", "1/3", "2/3", 0]]}}, "measured": ["Measured at an unlisted temperature: a = 4.959 Å and c = 3.035 Å (Dopovidi Akademii Nauk Ukrains'koi RSR, Seriya A: Fiziko-Tekhnichni ta Matematichni Nauki, page 939, 1969; COD 1510620). The relaxed volume is 2.6% smaller."], "notes_on_the_results": {"notes": ["Relaxed LuCo₃B₂: space group P6/mmm, 6 atoms in the primitive cell, 10.49 Å³ per atom, 9.85 g/cm³", "Neighbours: Lu has 6 B at 2.84 Å, 12 Co at 2.88 Å and 2 Lu at 3.01 Å. Co has 4 B at 2.07 Å, 4 Co at 2.46 Å and 4 Lu at 2.88 Å. B has 6 Co at 2.07 Å and 3 Lu at 2.84 Å [BCo₆Lu₃ tricapped trigonal prism].", "Formation energy: −0.549 eV per atom, from hcp Lu (space group P6_3/mmc), ferromagnetic hcp Co (space group P6_3/mmc) and α-rhombohedral B (space group R-3m).", "Magnetism: no moments. No lower state came from starting with parallel or opposed spins.", "Band gap (rev-vdW-DF2): none, so it is a metal. The density of states at the Fermi level, averaged over about 0.1 eV, is 0.52 per eV per atom."]}, "run_times": {"this_calculation": ["VASP, rev-vdW-DF2 single point, 14 runs: from 25 s (6 atoms, 588 k-points, light settings) to 4.9 min (12 atoms, 264 k-points, spin-polarised, light settings) on 16 vCPUs, summing to 19 min.", "The learned potential PET-OMat, finite-difference Hessian to precondition DFT's relaxation, 2 runs (6 atoms): 9 to 14 s each on 4 vCPUs (Intel Xeon).", "VASP, rev-vdW-DF2 relaxation, 2 runs (6 atoms): 97 s (360 k-points, 4 steps) and 2.4 min (832 k-points, 3 steps) on 16 vCPUs.", "VASP, rev-vdW-DF2 single point with band energies (6 atoms, 832 k-points, bands at 180 k-points): 92 s on 16 vCPUs (AMD EPYC).", "Together these used 6.6 vCPU-hours."]}}